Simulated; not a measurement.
{"series": "recombinative desorption, as the site's atoms change (reaction: Cl* + H* → HCl(g); crystal: Si₀.₇₅Ge₀.₂₅; face: (001)-2×1; cover of the other sites: H; site: neighbouring atoms of two dimers in one row; strain: that of growth on Si)", "what_changes": "the site's atoms", "about": "These values are gathered from the members' own records, and the series may have further members that aren't given here. A pair of members is compared in the methods that have both. The methods disagree on it if two put it in opposite orders, each by more than any stated margin, and it's otherwise too close to tell if one is within that margin. Signs are counted likewise. A percentage is null where the mean size is within the margin. Agreement between methods doesn't show that they're right.", "quantities": [{"quantity": "the reaction energy, in eV", "methods_and_checks": ["Plane-wave PAW DFT on slabs in the DFT code, with no zero-point terms. A learned potential proposed the structures, r²SCAN+rVV10 converged them, and any other method is a single point on those. This sort of step missed our check against measurements. Against 6 measured barriers to the desorption of H₂ from Si, Ge and diamond, and of HCl and HBr from Ge, with zero-point terms added and the lowest of our mechanisms for each, r²SCAN+rVV10 was off by 0.33 eV on average (15% of their mean size), and too high in 4. On the same structures the error was 0.34 eV (15%) in HSE06-D3(BJ), 0.43 eV (19%) in rev-vdW-DF2, 0.49 eV (21%) in RPBE. Of 8 differences over 0.3 eV between those cases, r²SCAN+rVV10 had the right sign in 8, and was off by 0.63 eV (39%) on average. Most of the references rest on desorption peaks with an assumed prefactor, and are uncertain by about 15%. The largest misses, on diamond, are each for one mechanism. RPBE has no dispersion term, so can put a state that dispersion binds, as it does a large adsorbed molecule, far too high. The methods' agreement is therefore also counted without it."], "members": [{"member": "at neighbouring atoms of two dimers in one row (Ge–Cl and Ge–H)", "r²SCAN+rVV10": 2.42, "HSE06-D3(BJ)": 2.45, "rev-vdW-DF2": 2.25, "RPBE": 1.94}, {"member": "at neighbouring atoms of two dimers in one row (Si–Cl and Ge–H)", "note": "Its own record lists a doubt.", "r²SCAN+rVV10": 2.91, "HSE06-D3(BJ)": 2.92, "rev-vdW-DF2": 2.77, "RPBE": 2.43}, {"member": "at neighbouring atoms of two dimers in one row (Si–Cl and Si–H)", "r²SCAN+rVV10": 3.2, "HSE06-D3(BJ)": 3.2, "rev-vdW-DF2": 3.13, "RPBE": 2.78, "ωB97M-V": 3.56}], "agreement": {"margin": 0.03, "all methods but RPBE": {"on_each_member's_sign": {"agree": 3, "disagree": 0}, "on_each_pair's_order": {"agree": 3, "disagree": 0}}, "all methods": {"on_each_member's_sign": {"agree": 3, "disagree": 0}, "on_each_pair's_order": {"agree": 3, "disagree": 0}}, "HSE06-D3(BJ) against r²SCAN+rVV10": {"on_each_member's_sign": {"agree": 3, "disagree": 0}, "on_each_pair's_order": {"agree": 3, "disagree": 0}, "mean_difference": 0.0133, "mean_absolute_difference_as_percent_of_the_mean_size": 0.5, "mean_absolute_difference_in_changes_between_members_as_percent_of_their_mean_size": 3.8}, "rev-vdW-DF2 against r²SCAN+rVV10": {"on_each_member's_sign": {"agree": 3, "disagree": 0}, "on_each_pair's_order": {"agree": 3, "disagree": 0}, "mean_difference": -0.127, "mean_absolute_difference_as_percent_of_the_mean_size": 4.5, "mean_absolute_difference_in_changes_between_members_as_percent_of_their_mean_size": 12.8}, "RPBE against r²SCAN+rVV10": {"on_each_member's_sign": {"agree": 3, "disagree": 0}, "on_each_pair's_order": {"agree": 3, "disagree": 0}, "mean_difference": -0.46, "mean_absolute_difference_as_percent_of_the_mean_size": 16.2, "mean_absolute_difference_in_changes_between_members_as_percent_of_their_mean_size": 7.7}}}]}